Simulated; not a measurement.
{"formula": "Mg3Pd7As4", "space_group": "C2/m", "property": "electric field gradients and quadrupole couplings", "method": {"name": "r²SCAN", "program": "dft", "known_error": "In our tests on 74 crystals, 83 quadrupole couplings of various elements lay typically 10% from the measured ones, and within 25% four times in five, though small ones can be far off."}, "notes": ["The gradients are for atoms at rest. Vzz is the tensor's principal value of largest size. A coupling is the size of eQVzz/h, for the isotope's tabulated quadrupole moment Q (Stone, IAEA, INDC(NDS)-0833, 2021). A site's number counts its element's sites in the structure's order."], "caution": "Some of these results are doubtful; see the notes after them.", "values": {"sites": {"Mg1": {"Vzz_1e21_V_per_m2": -1.24, "asymmetry": 0.32, "isotope": "25Mg", "quadrupole_coupling_size_MHz": 5.95, "highest_NQR_line_MHz": 1.75}, "Mg2": {"Vzz_1e21_V_per_m2": 1.3, "asymmetry": 0.76, "isotope": "25Mg", "quadrupole_coupling_size_MHz": 6.25, "highest_NQR_line_MHz": 1.72}, "Pd1": {"Vzz_1e21_V_per_m2": null}, "Pd2": {"Vzz_1e21_V_per_m2": null}, "Pd3": {"Vzz_1e21_V_per_m2": null}, "Pd4": {"Vzz_1e21_V_per_m2": null}, "As1": {"Vzz_1e21_V_per_m2": -8.12, "asymmetry": 0.33, "Vzz_axis": "at 28° to its shortest bond (to Pd)", "isotope": "75As", "quadrupole_coupling_size_MHz": 61.1, "highest_NQR_line_MHz": 31.1}, "As2": {"Vzz_1e21_V_per_m2": 9.93, "asymmetry": 0.57, "Vzz_axis": "at 44° to its shortest bond (to Pd)", "isotope": "75As", "quadrupole_coupling_size_MHz": 74.7, "highest_NQR_line_MHz": 39.3}}}, "structure": {"cell": {"a": 14.281, "b": 4.2, "c": 8.513, "beta": 114.3}, "sites": [["Mg", "2a", 0, 0, 0], ["Mg", "4i", 0.3616, 0, 0.3771], ["Pd", "2c", 0, 0, 0.5], ["Pd", "4i", 0.1424, 0, 0.8538], ["Pd", "4i", 0.2693, 0, 0.6405], ["Pd", "4i", 0.4934, 0, 0.7618], ["As", "4i", 0.1168, 0, 0.3539], ["As", "4i", 0.3335, 0, 0.9661]], "relaxed_in": "r²SCAN", "starting_structure": "a calculated one from the Alexandria database"}, "ground_state": {"method": "r²SCAN", "program": "dft", "energy_above_hull_meV_per_atom": 43, "magnetic_order": "none"}, "notes_on_the_results": {"notes": ["In 10²¹ V/m², Vzz comes out as −6.83 (asymmetry 0.52) at Pd1, +3.67 (asymmetry 0.02) at Pd2, −2.79 (asymmetry 0.62) at Pd3 and +3.06 (asymmetry 0.61) at Pd4. That isn't given as a value, since it's what is left of large parts that cancel, on which our codes have disagreed.", "By Löwdin's projections, As1's p orbital along the axis of Vzz holds 1.37 electrons, and the two across it 1.27 each on average; As2's p orbital along the axis of Vzz holds 1.13 electrons, and the two across it 1.29 each on average. These counts move charge from anions to cations, so they compare only between sites with like neighbours, and to about 0.03 electron. In our tests an imbalance of under 0.2 electron followed the gradient poorly.", "At Mg1 and Mg2, a coarser mesh of k-points may change the gradient by up to a quarter, or by 0.04 × 10²¹ V/m² where it is small."]}, "run_times": {"this_property": ["r²SCAN single point with electric field gradients, 2 runs (14 atoms): 11 s (441 k-points) and 34 s (864 k-points) on 16 vCPUs (AMD EPYC).", "r²SCAN single point (14 atoms, 441 k-points): 23 s on 16 vCPUs (AMD EPYC).", "Together these used 18 vCPU-minutes."]}}